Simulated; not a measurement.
{"formula": "CuH", "space_group": "P6_3mc", "property": "the elastic constants, and the bulk, shear and Young's moduli", "method": {"name": "small strains, starting from the crystal as relaxed in vdW-DF-cx", "program": "VASP 6.6.1", "run_in": "vdW-DF-cx", "as_run": ["VASP strained the relaxed crystal, in vdW-DF-cx."], "in_general": "The cell is strained slightly along each independent direction, its atoms are relaxed, and the elastic constants are read from the stresses, in the ground state's own method and magnetic order. The moduli are Hill's means for a dense polycrystal at 0 K. They say how a perfect crystal gives at first, and nothing of when it yields or breaks. Our DFT code, VASP or ABINIT gives the forces and stresses, and our own scripts fit the constants to them. Outside our DFT code they also relax the atoms, and they correct VASP's stress for its cutoff."}, "notes": ["VASP strained the relaxed crystal, in vdW-DF-cx."], "values": {"bulk_modulus_in_GPa": 119, "shear_modulus_in_GPa": 34, "Young's_modulus_in_GPa": 92}, "structure": {"cell": {"a": 2.829, "c": 4.532}, "sites": [["Cu", "2b", "1/3", "2/3", 0], ["H", "2b", "1/3", "2/3", 0.3805]], "relaxed_in": "vdW-DF-cx", "starting_structure": "a measured one from the Crystallography Open Database"}, "notes_on_the_results": {"notes": ["Elastic constants in GPa (atoms relaxed under strains of about 1%, x along a and y in the plane of a and b): C₁₁ = 165, C₁₂ = 100, C₁₃ = 95.9, C₃₃ = 163, C₄₄ = 34.7.", "A polycrystal, by Hill's mean: bulk modulus 119 GPa, shear modulus 33.7 GPa, Young's modulus 92.3 GPa, Poisson's ratio 0.37."]}, "run_times": {"this_calculation": ["The learned potential PET-OMat, finite-difference Hessian to precondition DFT's relaxation, 4 runs (4 atoms): 10 to 11 s each on 4 vCPUs (AMD EPYC), summing to 42 s.", "VASP, vdW-DF-cx relaxation in a fixed cell for the elastic constants, 4 runs (4 atoms, 2,025 k-points): from 54 s (3 steps) to 3.2 min (4 steps) on 16 vCPUs, summing to 8.5 min.", "Together these used 2.3 vCPU-hours."]}}